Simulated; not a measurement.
{"formula": "Cs3NaHg2Cl8", "space_group": "P-3m1", "property": "Bader charges", "method": {"name": "r²SCAN+rVV10, with Bader's analysis of the density", "program": "our DFT code", "known_error": "In our tests on over 100 crystals, our DFT code's and VASP's mean charges of an element differed by 0.01 e in the median, and by about 0.3 e at most, in perchlorates, where our DFT code's match a calculation with all the electrons."}, "notes": ["Sites are numbered by element in the order of the structure's list, and are given only where an element's atoms differ by 0.05 e or more.", "A Bader charge is not an oxidation state: in a salt it's usually smaller, and in an alloy it also counts how the atoms share the space.", "Our own script averages the atoms' charges, and gives any maximum of the density on a bond between two like atoms of a non-metal or metalloid to those atoms.", "The values leave out spin–orbit coupling.", "The remaining notes are on the crystal's structure and ground state.", "The gap of a halide in r²SCAN+rVV10 is typically 25 to 35% too narrow, by our tests."], "values": {"mean_charges_e": {"Cs": 0.88, "Na": 0.88, "Hg": 0.88, "Cl": -0.66}, "charges_of_unlike_sites_e": {"Cl1": -0.58, "Cl2": -0.69}, "mean_basin_volumes_Å3": {"Cs": 39.6, "Na": 8.7, "Hg": 24.9, "Cl": 35.0}}, "structure": {"cell": {"a": 7.347, "c": 9.777}, "sites": [["Cs", "1a", 0, 0, 0], ["Cs", "2d", "1/3", "2/3", 0.392], ["Na", "1b", 0, 0, 0.5], ["Hg", "2d", "1/3", "2/3", 0.8116], ["Cl", "2d", "1/3", "2/3", 0.0562], ["Cl", "6i", 0.1612, 0.8388, 0.6814]], "relaxed_in": "r²SCAN+rVV10", "starting_structure": "a calculated one from the Alexandria database"}, "ground_state": {"method": "r²SCAN+rVV10", "program": "our DFT code", "energy_above_hull_meV_per_atom": 39, "magnetic_order": "none"}, "run_times": {"this_property": ["Our DFT code, r²SCAN+rVV10 single point with Bader charges (14 atoms, 100 k-points): 29 s on 4 vCPUs (Intel Xeon)."]}}